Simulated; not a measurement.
{"formula": "Rb3(AsF6)Cl2", "space_group": "C2/m", "property": "orbital make-up of the electronic states", "method": {"name": "r²SCAN, with Löwdin's projections of the states", "program": "our DFT code", "known_error": "In our tests on 61 crystals, our DFT code and VASP agreed within 0.05 eV on a centre and 1 point on a share nine times in ten, but another choice of orbitals often changes a share by 10 to 60% of itself, and typically moves a centre by 0.1 eV, or by 0.3 for an early metal's d and 0.7 for a metal's p."}, "notes": ["Our DFT code projects the states on free atoms' orbitals, made orthogonal by Löwdin's method, and our own script averages over energy, so counts and shares are approximate.", "A shell's centre is the mean energy of the middle 80% of its filled states, over all its element's atoms, and its marks are the means around their 10% and 90% points. Its count includes its share of the bonds, so a formally empty shell has one too.", "What a shell has below the lowest energy that is counted, as in the 2s bands of N, O and F, is left out, so its count can be short.", "Energies are from the valence-band top, and states are counted down to −12 eV, or −17 for Rb 4p and As 4s. A shell may have gaps between its marks, so its centre is a mean and needn't be a level. Weight in a distant band can pull a mark far out, and the centre too.", "The shares of the highest filled and the lowest empty state are means over any states that are degenerate with them. Those within 0.3 eV can differ, since a flatter band nearby can outweigh that state.", "The rest of the states lies in shells that aren't named, such as most elements' outer s, or in no orbital, as between the atoms. At the lowest empty state it is so large that the named shells are a poor description. Most metals' empty p shells aren't projected on, so their neighbours' counts and shares take in part of that weight.", "These states are calculated without spin–orbit coupling, which would split Rb 4p.", "The remaining notes are on the crystal's structure and ground state.", "The gap of a halide in r²SCAN is typically 25 to 35% too narrow, by our tests."], "structure": {"cell": {"a": 15.625, "b": 7.737, "c": 4.877, "beta": 89.96}, "sites": [["Rb", "2a", 0, 0, 0], ["Rb", "4f", 0.25, 0.25, 0.5], ["As", "2d", 0, 0.5, 0.5], ["Cl", "4i", 0.1977, 0, 0.9956], ["F", "4i", 0.4005, 0, 0.3385], ["F", "8j", 0.0368, 0.3392, 0.279]], "relaxed_in": "r²SCAN", "starting_structure": "a calculated one from the Alexandria database"}, "values": {"filled_shells": {"Rb 4p": {"electrons_per_atom": 6.0, "centre_eV": -8.75, "lower_mark_eV": -9.0, "upper_mark_eV": -8.5}, "As 4s": {"electrons_per_atom": 0.6, "centre_eV": -10.98, "lower_mark_eV": -11.0, "upper_mark_eV": -10.9}, "As 4p": {"electrons_per_atom": 0.9, "centre_eV": -7.12, "lower_mark_eV": -7.2, "upper_mark_eV": -6.8}, "Cl 3p": {"electrons_per_atom": 5.8, "centre_eV": -0.41, "lower_mark_eV": -0.7, "upper_mark_eV": -0.1}, "F 2p": {"electrons_per_atom": 5.6, "centre_eV": -4.33, "lower_mark_eV": -7.3, "upper_mark_eV": -2.9}}, "shares_within_0.3_eV_of_the_valence_band_top_percent": {"Cl 3p": 98, "the rest": 2}, "shares_within_0.3_eV_of_the_conduction_band_bottom_percent": {"As 4s": 37, "F 2p": 33, "Cl 3p": 1, "the rest": 29}, "shares_of_the_highest_filled_state_percent": {"Cl 3p": 99, "the rest": 1}, "shares_of_the_lowest_empty_state_percent": {"As 4s": 30, "F 2p": 27, "the rest": 43}}, "ground_state": {"method": "r²SCAN", "program": "our DFT code", "energy_above_hull_meV_per_atom": 62, "magnetic_order": "none"}, "notes_on_the_results": {"notes": ["The highest energy at which Rb 4p holds most of the states is −8.35 eV, and the next band begins 1.10 eV above that."]}, "run_times": {"this_property": ["Our DFT code, r²SCAN single point with density of states (12 atoms, 80 k-points, 768-point k-mesh for the density of states): 62 s on 16 vCPUs (Intel Xeon)."]}}